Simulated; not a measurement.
{"subject": "A step of wet etching: the Ge–Si bond of GeH₃–SiH₃, attacked in water by F⁻, with 3 further water molecules", "context": "The cluster is a free molecule that stands for one site of SiGe, with no lattice to hold it. The etchant is met in ammonium fluoride and buffered HF. Clusters and etchants are crossed systematically, so this needn't be a workable etch, and one step's rate isn't a film's etch rate.", "cluster_smiles": "[GeH3:1][SiH3:2]", "etchant_smiles": "[F-:3]", "numbered_atoms": "1 is the centre, 2 leaves it, and 3 or an atom like it attacks. Protons on N, O, S and halogens are free to move, so the names are of the starting forms.", "total_charge": -1, "method": {"search": "A learned potential (OrbMol-v2), with a correction for the solvent that we fitted to DFT, searched at random for the complexes, intermediates and saddles, with protons passing directly or by way of the other molecules. It kept only paths on which the named etchant breaks the named bond, though a water may bind the centre too, and which leave the cluster's other bonds whole. So an attack by another of the molecules, on another bond or on a capping group may be faster. Most of that search ran on a quicker network that we taught to copy the potential, which then refined the lowest. All structures are closed shells, so no path by way of radicals, or of the solid's own electrons and holes, was searched.", "structures_and_vibrations": "B3LYP-D4 in PySCF, in a C-PCM continuum of water with SMD's radii (but at least 2 Å for metals), then converged the lowest candidates, followed each saddle downhill to both its ends by relaxations in short steps, and gave the vibrations, by differences of its forces. Its basis is def2-SVP on H to F, and def2-TZVP on heavier atoms without the main groups' f functions, with diffuse functions on N, chalcogens and halogens. Every structure, vibration and energy here is from DFT or beyond. ", "energies": "Final energies are single points by PySCF, in the def2-TZVPD basis with density fitting, in SMD's continuum of water at 25 °C, with SMD18's radii for Br and I and at least 2 Å for each metal. Elements past Kr have def2's scalar-relativistic core potentials, and there is no other relativity, no spin–orbit coupling and no counterpoise correction. The second continuum is C-PCM, with 1.2 times the van der Waals radii (1.32 Å for H, and at least 2.4 Å for metals) and no surface tensions. The values in a vacuum are on the same structures. There most ions with two or more negative charges don't bind their last electrons, which only the basis holds in. CCSD(T) is a composite estimate of its basis limit in a vacuum, with ωB97M-V's solvation energy added: Hartree–Fock in quadruple zeta, MP2's correlation extrapolated from triple and quadruple zeta (both by PySCF), and Psi4's DLPNO-CCSD(T) less its local MP2 in triple zeta, with its normal cut-offs, but for a tight one on pairs and looser ones on triples. The bases are jun-cc-pV(n+d)Z for H, B to F and Al to Cl, cc-pwCVnZ for the d block, and aug-cc-pwCVnZ less its highest diffuse shell for the heavier p block, with core potentials from Cu on. The d block's outer cores and the heavier p block's d shells are correlated, and other cores are frozen. On 14 small reactions of ours, the local approximation was 0.014 eV (0.6% of their mean size) from canonical CCSD(T) on average, and at most 0.04 eV (3%), and bound every complex a little too weakly.", "charges_and_bond_orders": "Charges, Wiberg's bond orders (both in intrinsic atomic orbitals) and frontier levels are ωB97M-V's in SMD. Atoms are numbered by their lines in that point's own structure, and angles are in degrees.", "free_energies": "A free energy adds to each method's energy the zero-point and thermal terms of a rigid rotor and harmonic oscillator, with Grimme's free-rotor entropy for soft modes, at 1 mol/L. Each state is the lowest arrangement that was found for it, with no symmetry number or entropy of conformers, so values are for one bond. Changes of conformer and of hydrogen bonds, the moves of protons away from an intermediate's centre or within the reactants' and products' complexes, and a metal's uptake of water are all taken to be fast.", "barriers_and_rates": "The barrier is the largest rise in free energy along the path, from the separate reactants, their complex, or any intermediate that is reached before that rise's top. B3LYP-D4, with estimated thermal terms, judges which minima off the path are so reached. But where such a minimum seemed deep enough to raise the barrier, and its way in lay within about 30 kJ/mol of that top, ωB97M-V at 25 °C settles it for all methods. Every method's barrier is along the path that is lowest by ωB97M-V, which needn't be its own lowest. Rates are Eyring's, with no tunnelling or recrossing. The continuum is that of pure water at 25 °C at every temperature, which is a rough stand-in for a hot or concentrated bath, and its own entropy is counted in the energy. Bringing molecules together costs a gas's entropy here, so a barrier from the separate reactants probably grows too fast with temperature, by roughly 15 kJ/mol in 100 K, and these rates give no reliable activation energy."}, "known_errors": "These calculations missed their check against measurements, in every method. On 31 measured rates of molecules in water, ωB97M-V's barriers are 13 kJ/mol (17%) off on average, which is over a hundredfold in rate. It orders 49 of 53 clearly different pairs of molecules' rates rightly, but its differences are about as far off as the measured ones are large. Against 19 etch rates of Si, Ge and their compounds, each taken as one site's barrier, it's 27 kJ/mol (30%) off, and orders only 16 of 21 clear pairs rightly, so it doesn't predict selectivities. Its 22 activation energies are 30 kJ/mol (51%) too low on average. No molecule tested an oxidation, fluoride's attack on Si, or any bond of Si or Ge but Si–O, and nothing tested HfO₂, ZrO₂, a low-k film or any III–V compound but AlN. For bonds of Ge, ωB97M-V rightly makes SiGe slower than Si in TMAH, but with a barrier 40 kJ/mol (46%) too high. That of Ge in H₂O₂ is 57 (83%) too high, which wrongly makes it slower than Si there, though it really etches far faster. In our own tests, three new searches in place of the one, with an earlier and less thorough way of following them up, moved 102 barriers by 4 kJ/mol (6%) on average, 13 of them by over 10, and by at most 26. Converging and vibrating the structures again in a triple-zeta basis on every atom moved 21 smaller cases' barriers by 1.2 kJ/mol (1.4%) on average, and by at most 4. The forces leave out the grid's response. Adding it, on a finer grid, moved 34 structures' free energies by 0.3 kJ/mol on average (0.4% of a typical barrier), and by at most 3.", "separate_reactants": {"about": "The zero of every level is the cluster alone at 1 mol/L, and the etchant together with its waters at 1 mol/L, each in the continuum.", "cluster": {"centre": "Ge2", "centre's_charge": 0.23, "centre's_neighbours": [{"atoms": "Ge2–Si1", "group": "SiH₃, which leaves", "length_ang": 2.39, "bond_order": 1.01, "charge": 0.43}, {"atoms": "Ge2–H6", "group": "H", "length_ang": 1.542, "bond_order": 0.97, "charge": -0.09, "angle_from_the_leaving_atom": 111}, {"atoms": "Ge2–H7", "group": "H", "length_ang": 1.542, "bond_order": 0.97, "charge": -0.09, "angle_from_the_leaving_atom": 111}, {"atoms": "Ge2–H8", "group": "H", "length_ang": 1.542, "bond_order": 0.97, "charge": -0.09, "angle_from_the_leaving_atom": 111}], "highest_filled_eV": -10.049, "lowest_empty_eV": 1.314}, "etchant_with_its_waters": {"molecules": "F⁻ + 3 H₂O", "highest_filled_eV": -11.043, "imaginary_modes_counted_as_real_per_cm": ["44i"]}}, "mechanism": "direct: no adduct of the new group was found to lie on the path", "lowest_path_found": [{"point": "the reactants' complex", "molecules": "GeSiH₆ + F⁻ + 3 H₂O", "free_energy_at_25_C_kJ_per_mol": {"ωB97M-V": 33.6, "PBE0-D3(BJ)": 33.6, "r²SCAN-D4": 32.7, "LC-ωPBE-D3(BJ)": 34.1, "CCSD(T)": 35.6, "ωB97M-V in C-PCM": 41.7}, "energy_without_thermal_terms_by_ωB97M-V_kJ_per_mol": -19.0, "centre": "Ge1", "centre's_charge": 0.22, "centre's_neighbours": [{"atoms": "Ge1–Si2", "group": "SiH₃, which leaves", "length_ang": 2.389, "bond_order": 1.01, "charge": 0.43}, {"atoms": "Ge1–H7", "group": "H", "length_ang": 1.542, "bond_order": 0.97, "charge": -0.09, "angle_from_the_leaving_atom": 111}, {"atoms": "Ge1–H8", "group": "H", "length_ang": 1.544, "bond_order": 0.97, "charge": -0.08, "angle_from_the_leaving_atom": 110}, {"atoms": "Ge1–H9", "group": "H", "length_ang": 1.541, "bond_order": 0.97, "charge": -0.09, "angle_from_the_leaving_atom": 111}]}, {"point": "held point 1", "what": "No lower saddle was found for this part, in which Ge1–F3 forms and Ge1–Si2 breaks. In its place this is the structure relaxed with Ge1–Si2 held apart, from which DFT falls to the bonded side when it's let go.", "force_left_on_that_bond_eV_per_ang": 0.12, "free_energy_at_25_C_kJ_per_mol": {"ωB97M-V": 154.3, "PBE0-D3(BJ)": 157.4, "r²SCAN-D4": 157.3, "LC-ωPBE-D3(BJ)": 171.8, "CCSD(T)": 167.4, "ωB97M-V in C-PCM": 154.7}, "energy_without_thermal_terms_by_ωB97M-V_kJ_per_mol": 106.6, "note": "By ωB97M-V, with the thermal terms, it lies under a neighbouring minimum, and so is no barrier from that side.", "centre": "Ge1", "centre's_charge": 0.87, "centre's_neighbours": [{"atoms": "Ge1–Si2", "group": "SiH₃, which leaves", "length_ang": 3.906, "bond_order": 0.06, "charge": -0.29}, {"atoms": "Ge1–F3", "group": "F", "length_ang": 1.819, "bond_order": 0.57, "charge": -0.62, "hydrogen_bonds_accepted": 0, "angle_from_the_leaving_atom": 164}, {"atoms": "Ge1–H7", "group": "H", "length_ang": 1.531, "bond_order": 0.94, "charge": -0.1, "angle_from_the_leaving_atom": 65}, {"atoms": "Ge1–H8", "group": "H", "length_ang": 1.528, "bond_order": 0.94, "charge": -0.1, "angle_from_the_leaving_atom": 93}, {"atoms": "Ge1–H9", "group": "H", "length_ang": 1.53, "bond_order": 0.94, "charge": -0.1, "angle_from_the_leaving_atom": 74}], "other_imaginary_modes_counted_as_real_per_cm": ["3i"]}, {"point": "intermediate 1", "what": "an intermediate with the bond broken and a new group on the centre", "molecules": "GeH₃F + SiH₃⁻ + 3 H₂O", "free_energy_at_25_C_kJ_per_mol": {"ωB97M-V": 159.3, "PBE0-D3(BJ)": 163.5, "r²SCAN-D4": 164.2, "LC-ωPBE-D3(BJ)": 180.2, "CCSD(T)": 173.1, "ωB97M-V in C-PCM": 158.9}, "energy_without_thermal_terms_by_ωB97M-V_kJ_per_mol": 105.0, "centre": "Ge1", "centre's_charge": 0.83, "centre's_neighbours": [{"atoms": "Ge1–Si2", "group": "SiH₃, which leaves", "length_ang": 3.55, "bond_order": 0.06, "charge": -0.24}, {"atoms": "Ge1–F3", "group": "F", "length_ang": 1.855, "bond_order": 0.52, "charge": -0.61, "hydrogen_bonds_accepted": 1, "angle_from_the_leaving_atom": 163}, {"atoms": "Ge1–H7", "group": "H", "length_ang": 1.527, "bond_order": 0.94, "charge": -0.09, "angle_from_the_leaving_atom": 74}, {"atoms": "Ge1–H8", "group": "H", "length_ang": 1.53, "bond_order": 0.94, "charge": -0.09, "angle_from_the_leaving_atom": 97}, {"atoms": "Ge1–H9", "group": "H", "length_ang": 1.528, "bond_order": 0.94, "charge": -0.1, "angle_from_the_leaving_atom": 70}]}, {"point": "held point 2", "what": "No lower saddle was found for this part, in which Ge1–O6 forms. In its place this is the structure relaxed with Ge1–O6 held apart, from which DFT falls to the bonded side when it's let go.", "force_left_on_that_bond_eV_per_ang": 0.04, "free_energy_at_25_C_kJ_per_mol": {"ωB97M-V": 159.0, "PBE0-D3(BJ)": 162.9, "r²SCAN-D4": 162.3, "LC-ωPBE-D3(BJ)": 176.8, "CCSD(T)": 172.4, "ωB97M-V in C-PCM": 159.3}, "energy_without_thermal_terms_by_ωB97M-V_kJ_per_mol": 108.7, "note": "By ωB97M-V, with the thermal terms, it lies under a neighbouring minimum, and so is no barrier from that side.", "centre": "Ge1", "centre's_charge": 0.88, "centre's_neighbours": [{"atoms": "Ge1–Si2", "group": "SiH₃, which leaves", "length_ang": 4.096, "bond_order": 0, "charge": -0.3}, {"atoms": "Ge1–F3", "group": "F", "length_ang": 1.815, "bond_order": 0.58, "charge": -0.62, "hydrogen_bonds_accepted": 0, "angle_from_the_leaving_atom": 134}, {"atoms": "Ge1–O6", "group": "OH₂", "length_ang": 3.459, "bond_order": 0, "charge": -0.85, "hydrogen_bonds_accepted": 0, "angle_from_the_leaving_atom": 54}, {"atoms": "Ge1–H7", "group": "H", "length_ang": 1.53, "bond_order": 0.94, "charge": -0.1, "angle_from_the_leaving_atom": 52}, {"atoms": "Ge1–H8", "group": "H", "length_ang": 1.531, "bond_order": 0.94, "charge": -0.1, "angle_from_the_leaving_atom": 122}, {"atoms": "Ge1–H9", "group": "H", "length_ang": 1.529, "bond_order": 0.94, "charge": -0.1, "angle_from_the_leaving_atom": 67}]}, {"point": "intermediate 2", "what": "an intermediate with the bond broken and a new group on the centre", "molecules": "GeH₅OF + SiH₃⁻ + 2 H₂O", "free_energy_at_25_C_kJ_per_mol": {"ωB97M-V": 154.3, "PBE0-D3(BJ)": 157.6, "r²SCAN-D4": 154.7, "LC-ωPBE-D3(BJ)": 173.8, "CCSD(T)": 171.3, "ωB97M-V in C-PCM": 145.5}, "energy_without_thermal_terms_by_ωB97M-V_kJ_per_mol": 99.9, "centre": "Ge1", "centre's_charge": 0.85, "centre's_neighbours": [{"atoms": "Ge1–Si2", "group": "SiH₃, which leaves", "length_ang": 4.537, "bond_order": 0, "charge": -0.29}, {"atoms": "Ge1–F3", "group": "F", "length_ang": 1.875, "bond_order": 0.48, "charge": -0.67, "hydrogen_bonds_accepted": 0, "angle_from_the_leaving_atom": 133}, {"atoms": "Ge1–O6", "group": "OH₂", "length_ang": 2.376, "bond_order": 0.22, "charge": -0.75, "hydrogen_bonds_accepted": 0, "angle_from_the_leaving_atom": 47}, {"atoms": "Ge1–H7", "group": "H", "length_ang": 1.529, "bond_order": 0.94, "charge": -0.11, "angle_from_the_leaving_atom": 129}, {"atoms": "Ge1–H8", "group": "H", "length_ang": 1.529, "bond_order": 0.94, "charge": -0.11, "angle_from_the_leaving_atom": 59}, {"atoms": "Ge1–H9", "group": "H", "length_ang": 1.529, "bond_order": 0.94, "charge": -0.11, "angle_from_the_leaving_atom": 68}], "imaginary_modes_counted_as_real_per_cm": ["13i"]}, {"point": "saddle 1", "what": "Between the two ends of its descents, H13 moves from O4 to Si2.", "unstable_mode_per_cm": "1062i", "that_mode_mostly_changes": ["O4–H13", "Si2–H13"], "free_energy_at_25_C_kJ_per_mol": {"ωB97M-V": 162.4, "PBE0-D3(BJ)": 163.2, "r²SCAN-D4": 154.2, "LC-ωPBE-D3(BJ)": 177.6, "CCSD(T)": 181.6, "ωB97M-V in C-PCM": 156.9}, "energy_without_thermal_terms_by_ωB97M-V_kJ_per_mol": 116.6, "centre": "Ge1", "centre's_charge": 0.82, "centre's_neighbours": [{"atoms": "Ge1–Si2", "group": "SiH₃, which leaves", "length_ang": 4.188, "bond_order": 0, "charge": -0.03}, {"atoms": "Ge1–F3", "group": "F", "length_ang": 1.991, "bond_order": 0.36, "charge": -0.67, "hydrogen_bonds_accepted": 1, "angle_from_the_leaving_atom": 134}, {"atoms": "Ge1–O4", "group": "OH₂", "length_ang": 2.106, "bond_order": 0.38, "charge": -0.79, "hydrogen_bonds_accepted": 0, "angle_from_the_leaving_atom": 45}, {"atoms": "Ge1–H7", "group": "H", "length_ang": 1.53, "bond_order": 0.93, "charge": -0.12, "angle_from_the_leaving_atom": 74}, {"atoms": "Ge1–H8", "group": "H", "length_ang": 1.529, "bond_order": 0.94, "charge": -0.12, "angle_from_the_leaving_atom": 64}, {"atoms": "Ge1–H9", "group": "H", "length_ang": 1.529, "bond_order": 0.94, "charge": -0.11, "angle_from_the_leaving_atom": 134}], "other_changing_bonds": [{"atoms": "Si2–H13", "length_ang": 1.88, "bond_order": 0.51}, {"atoms": "O4–H13", "length_ang": 1.203, "bond_order": 0.43}]}, {"point": "the products' complex", "molecules": "GeH₄OF⁻ + SiH₄ + 2 H₂O", "free_energy_at_25_C_kJ_per_mol": {"ωB97M-V": 39.2, "PBE0-D3(BJ)": 57.7, "r²SCAN-D4": 46.6, "LC-ωPBE-D3(BJ)": 49.6, "CCSD(T)": 52.2, "ωB97M-V in C-PCM": 44.3}, "energy_without_thermal_terms_by_ωB97M-V_kJ_per_mol": -3.4, "centre": "Ge1", "centre's_charge": 0.81, "centre's_neighbours": [{"atoms": "Ge1–Si2", "group": "SiH₄, which leaves", "length_ang": 4.178, "bond_order": 0, "charge": 0.58}, {"atoms": "Ge1–F3", "group": "F", "length_ang": 2.397, "bond_order": 0.17, "charge": -0.69, "hydrogen_bonds_accepted": 2}, {"atoms": "Ge1–O6", "group": "OH", "length_ang": 1.881, "bond_order": 0.64, "charge": -0.94, "hydrogen_bonds_accepted": 0}, {"atoms": "Ge1–H7", "group": "H", "length_ang": 1.529, "bond_order": 0.95, "charge": -0.11}, {"atoms": "Ge1–H8", "group": "H", "length_ang": 1.535, "bond_order": 0.92, "charge": -0.13}, {"atoms": "Ge1–H9", "group": "H", "length_ang": 1.535, "bond_order": 0.93, "charge": -0.13}], "imaginary_modes_counted_as_real_per_cm": ["66i"]}], "barrier": {"at_25_C_kJ_per_mol": {"ωB97M-V": 162.4, "PBE0-D3(BJ)": 163.5, "r²SCAN-D4": 164.2, "LC-ωPBE-D3(BJ)": 180.2, "CCSD(T)": 181.6, "ωB97M-V in C-PCM": 159.3}, "range_over_the_methods_kJ_per_mol": 22.3, "that_range_as_percent_of_ωB97M-V's_barrier": 14, "by_ωB97M-V_it_runs": "from the separate reactants to saddle 1", "its_parts_by_ωB97M-V_kJ_per_mol": {"energy_in_a_vacuum": 54.6, "the_continuum": 62.0, "zero_point_energy": -5.2, "thermal_enthalpy": -1.0, "minus_T_times_entropy": 52.0}, "the_same_rise_by_the_structures'_B3LYP-D4_kJ_per_mol": 174.0}, "rates": [{"celsius": 25, "barrier_by_ωB97M-V_kJ_per_mol": 162.4, "log10_of_the_rate_per_second_with_1_mol_per_L_of_etchant": {"ωB97M-V": -15.7, "PBE0-D3(BJ)": -15.8, "r²SCAN-D4": -16.0, "LC-ωPBE-D3(BJ)": -18.8, "CCSD(T)": -19.0, "ωB97M-V in C-PCM": -15.1}, "log10_of_the_dilute_rate_constant_from_the_separate_reactants_by_ωB97M-V_L_per_mol_s": -15.7}, {"celsius": 80, "barrier_by_ωB97M-V_kJ_per_mol": 171.9, "log10_of_the_rate_per_second_with_1_mol_per_L_of_etchant": {"ωB97M-V": -12.6, "PBE0-D3(BJ)": -12.7, "r²SCAN-D4": -12.7, "LC-ωPBE-D3(BJ)": -15.1, "CCSD(T)": -15.4, "ωB97M-V in C-PCM": -12.0}}], "another_path": {"mechanism": "direct: no adduct of the new group was found to lie on the path", "points": ["the reactants' complex", {"point": "saddle 2", "what": "Between the two ends of its descents, Ge1–F3 forms, Ge1–O6 forms, Ge1–Si2 breaks and H18 moves from O6 to Si2.", "unstable_mode_per_cm": "1311i", "that_mode_mostly_changes": ["O6–H18", "Si2–H18"], "free_energy_at_25_C_kJ_per_mol": {"ωB97M-V": 177.1, "PBE0-D3(BJ)": 177.6, "r²SCAN-D4": 168.5, "LC-ωPBE-D3(BJ)": 188.8, "CCSD(T)": 190.9, "ωB97M-V in C-PCM": 179.2}, "energy_without_thermal_terms_by_ωB97M-V_kJ_per_mol": 143.8, "centre": "Ge1", "centre's_charge": 0.88, "centre's_neighbours": [{"atoms": "Ge1–Si2", "group": "SiH₃, which leaves", "length_ang": 4.086, "bond_order": 0, "charge": 0.03}, {"atoms": "Ge1–F3", "group": "F", "length_ang": 1.816, "bond_order": 0.58, "charge": -0.61, "hydrogen_bonds_accepted": 0, "angle_from_the_leaving_atom": 136}, {"atoms": "Ge1–O6", "group": "OH₂", "length_ang": 3.186, "bond_order": 0, "charge": -0.85, "hydrogen_bonds_accepted": 2, "angle_from_the_leaving_atom": 48}, {"atoms": "Ge1–H7", "group": "H", "length_ang": 1.53, "bond_order": 0.94, "charge": -0.1, "angle_from_the_leaving_atom": 121}, {"atoms": "Ge1–H8", "group": "H", "length_ang": 1.53, "bond_order": 0.94, "charge": -0.1, "angle_from_the_leaving_atom": 65}, {"atoms": "Ge1–H9", "group": "H", "length_ang": 1.53, "bond_order": 0.94, "charge": -0.1, "angle_from_the_leaving_atom": 54}], "other_changing_bonds": [{"atoms": "Si2–H18", "length_ang": 1.808, "bond_order": 0.6}, {"atoms": "O6–H18", "length_ang": 1.287, "bond_order": 0.36}], "other_imaginary_modes_counted_as_real_per_cm": ["40i", "13i"]}, "the products' complex"], "barrier_at_25_C_kJ_per_mol": {"ωB97M-V": 177.1, "PBE0-D3(BJ)": 177.6, "r²SCAN-D4": 168.5, "LC-ωPBE-D3(BJ)": 188.8, "CCSD(T)": 190.9, "ωB97M-V in C-PCM": 179.2}}, "net_reaction": {"about": "That bond's reaction with the neutral reagent, between separate molecules in the continuum with no explicit water, each at 1 mol/L but for water, which is pure. Against eight measured equilibria, ωB97M-V's net reactions are 28 kJ/mol (109%) too favourable for the four in which HF replaces a borate's OH, and 6 (47%) off on average for the rest. Against the NBS tables (Wagman et al., J. Phys. Chem. Ref. Data 11, Suppl. 2, 1982), ωB97M-V in SMD hydrates a lone HF 14 kJ/mol (43%) too weakly, and a water 4 kJ/mol (16%) too strongly, which by itself makes the side with HF too high.", "smiles": "F + [SiH3][GeH3] >> [F][GeH3] + [SiH4]", "free_energy_at_25_C_kJ_per_mol": {"ωB97M-V": -43.1, "PBE0-D3(BJ)": -25.7, "r²SCAN-D4": -37.9, "LC-ωPBE-D3(BJ)": -34.5, "CCSD(T)": -32.4, "ωB97M-V in C-PCM": -38.1}, "energy_without_thermal_terms_by_ωB97M-V_kJ_per_mol": -36.3}, "other_saddles_or_held_points": {"about": "These are the structures' own B3LYP-D4 energies, with no thermal terms, above the reactants' complex. None is on the paths above.", "list": [{"between": ["the products' complex", "intermediate 1"], "is_a_saddle": true, "energy_kJ_per_mol": 164.4, "changing_bonds_ang": ["Si–H 1.77", "O–H 1.33"]}]}, "starts_in_the_search": 9578, "series": ["Ge–SiH₃, with H or SiH₃ on the centre, in which what changes is the number of SiH₃ groups on the centre", "Ge–SiH₃, with H or OH on the centre, in which what changes is the number of OH groups on the centre", "Ge–SiH₃, with H or F on the centre, in which what changes is the number of F groups on the centre", "MH₃–M′H₃, in which what changes is the elements M and M′", "GeH₃–SiH₃ with each etchant"], "structures_ang": {"the separate cluster": ["Si -0.064 -1.006 -0.659", "Ge 0.063 0.990 0.649", "H -1.444 -1.201 -1.174", "H 0.865 -0.924 -1.816", "H 0.305 -2.189 0.162", "H -0.323 2.220 -0.197", "H 1.495 1.201 1.182", "H -0.896 0.911 1.854"], "the reactants' complex": ["Ge 1.638 -0.894 -0.413", "Si 1.778 0.550 1.485", "F -2.119 0.477 -0.381", "O -1.772 -0.651 1.925", "O -0.548 2.307 -1.330", "O -1.936 -1.439 -2.120", "H 1.422 -0.089 -1.711", "H 2.952 -1.690 -0.562", "H 0.483 -1.903 -0.270", "H 1.883 -0.255 2.731", "H 0.594 1.438 1.588", "H 2.995 1.399 1.375", "H -1.517 0.049 2.543", "H -1.892 -0.187 1.049", "H 0.263 1.836 -1.569", "H -1.144 1.598 -0.954", "H -2.007 -0.703 -1.448", "H -1.075 -1.842 -1.939"], "held point 1": ["Ge -1.199 -1.972 0.380", "Si 1.556 -0.306 -1.832", "F -2.367 -3.156 1.114", "O 1.681 0.507 1.566", "O -0.650 2.054 2.001", "O -1.049 1.560 -0.666", "H 0.074 -2.803 0.199", "H -1.113 -0.874 1.438", "H -1.893 -1.567 -0.923", "H 2.099 0.665 -2.875", "H 2.875 -0.990 -1.492", "H 1.025 -1.363 -2.792", "H 1.501 0.273 0.627", "H 0.911 1.066 1.811", "H -0.472 3.001 2.104", "H -0.865 1.936 1.042", "H -1.832 1.008 -0.818", "H -0.282 0.961 -0.885"], "intermediate 1": ["Ge -0.323 0.765 -1.674", "Si 2.612 0.995 0.309", "F -1.998 0.290 -2.315", "O 0.342 -0.146 2.486", "O -3.374 -0.836 -0.139", "O -1.067 -1.948 0.972", "H -0.728 1.518 -0.409", "H 0.184 1.601 -2.850", "H 0.300 -0.618 -1.489", "H 3.453 2.271 0.312", "H 1.778 1.396 -0.929", "H 3.602 0.135 -0.474", "H 1.090 0.198 1.910", "H 0.790 -0.580 3.230", "H -3.018 -0.424 -0.949", "H -2.577 -1.221 0.293", "H -0.507 -2.095 0.194", "H -0.557 -1.301 1.522"], "held point 2": ["Ge -0.470 0.970 2.048", "Si 2.326 -0.773 -0.386", "F -0.777 0.966 3.837", "O -2.471 0.327 -1.143", "O -0.803 -1.845 -1.121", "O 0.025 1.658 -1.305", "H 1.019 1.308 1.944", "H -1.414 2.060 1.534", "H -0.839 -0.451 1.622", "H 3.243 0.430 -0.181", "H 2.533 -1.406 0.987", "H 3.320 -1.639 -1.156", "H -2.822 0.424 -0.245", "H -1.945 -0.511 -1.120", "H -0.730 -2.264 -1.993", "H 0.092 -1.427 -0.968", "H 0.597 0.881 -1.101", "H -0.886 1.292 -1.252"], "intermediate 2": ["Ge -2.430 -0.385 -0.368", "Si 1.892 -1.758 -0.511", "F -3.849 -0.470 -1.590", "O -0.044 2.355 1.466", "O 1.673 1.643 -0.541", "O -0.669 -0.318 1.225", "H -3.224 0.173 0.813", "H -2.078 -1.873 -0.378", "H -1.547 0.574 -1.166", "H 3.399 -1.973 -0.415", "H 1.468 -3.077 0.129", "H 1.723 -2.186 -1.965", "H 0.477 2.600 2.246", "H 0.621 2.209 0.747", "H 1.642 0.649 -0.463", "H 1.280 1.828 -1.409", "H -0.487 0.632 1.429", "H 0.151 -0.623 0.750"], "saddle 1": ["Ge -0.053 1.279 1.356", "Si -2.217 -1.303 -1.132", "F 1.850 1.859 1.438", "O -2.074 0.711 1.194", "O 1.689 -1.727 -0.878", "O 3.193 0.566 -0.423", "H 0.348 -0.140 1.765", "H -0.119 1.660 -0.123", "H -0.435 2.296 2.432", "H -2.418 -2.776 -0.847", "H -3.200 -1.106 -2.267", "H -0.922 -1.364 -1.924", "H -2.186 -0.091 0.305", "H -2.383 0.247 1.991", "H 2.173 -0.878 -0.743", "H 0.813 -1.472 -1.212", "H 3.222 1.142 -1.202", "H 2.720 1.095 0.270"], "the products' complex": ["Ge -1.101 -0.490 -0.876", "Si 2.545 -1.798 0.689", "F -1.842 1.134 0.723", "O 0.229 1.733 2.152", "O -2.436 3.178 -0.750", "O -0.634 -1.776 -2.168", "H -2.591 -0.427 -1.216", "H -0.697 -1.191 0.428", "H -0.227 0.704 -1.286", "H 1.721 -2.700 1.530", "H 3.977 -2.160 0.829", "H 2.349 -0.394 1.125", "H 0.947 1.178 1.812", "H -0.563 1.491 1.593", "H 2.139 -1.934 -0.732", "H -1.921 3.059 -1.561", "H 0.308 -1.995 -2.109", "H -2.201 2.387 -0.186"], "saddle 2": ["Ge -1.239 -0.937 -1.241", "Si 2.629 -0.103 -0.222", "F -2.059 -1.895 -2.548", "O -1.092 -1.258 2.481", "O -1.299 2.677 -0.326", "O -0.005 0.803 1.126", "H -2.397 -0.552 -0.319", "H -0.606 0.225 -2.009", "H -0.239 -1.931 -0.647", "H 2.607 -0.236 -1.728", "H 3.155 -1.461 0.188", "H 3.853 0.761 -0.017", "H -0.706 -0.504 1.950", "H -1.769 -1.639 1.904", "H -1.414 2.300 -1.210", "H -0.826 1.963 0.188", "H 0.310 1.350 1.862", "H 1.096 0.437 0.569"]}, "run_times": ["search by a learned potential (OrbMol-v2) plus a model of solvation, 2 runs (10 to 18 atoms): 170 to 995 s each on 16 vCPUs (AMD EPYC, Intel Xeon).", "convergence of saddles, with the descents to their ends, by B3LYP-D4 in C-PCM water, in PySCF, 6 runs (18 atoms): 375 to 891 s each on 4 vCPUs (AMD EPYC, Intel Xeon).", "relaxation of the lowest candidates by B3LYP-D4 in C-PCM water, in PySCF, 9 runs (2 to 18 atoms): 12 to 356 s each on 4 vCPUs (AMD EPYC, Intel Xeon).", "vibrations by B3LYP-D4 in C-PCM water, in PySCF, 8 runs (18 atoms): 162 to 295 s each on 16 vCPUs (AMD EPYC).", "search by a learned potential (OrbMol-v2) plus a model of solvation, 4 runs (2 to 8 atoms): 11 to 20 s each on 4 vCPUs (AMD EPYC).", "vibrations by B3LYP-D4 in C-PCM water, in PySCF, 5 runs (2 to 10 atoms): 7 to 75 s each on 4 vCPUs (AMD EPYC, Intel Xeon).", "def2-TZVPD single points in PySCF, in four functionals in SMD water, and in ωB97M-V also in C-PCM and a vacuum, 13 runs (2 to 18 atoms): 11 to 487 s each on 4 vCPUs (AMD EPYC, Intel Xeon)."]}